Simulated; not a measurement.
{"formula": "InS", "space_group": "R3m", "property": "surface energy and band edges", "of": {"face": "(0 0 0 1)", "terminations": ["S, with In at 1.17 Å beneath it as cut", "S, with In at 1.17 Å beneath it as cut"]}, "method": {"name": "r²SCAN+rVV10 on a slab, with HSE06 for the band edges that are marked so", "program": "dft", "known_error": "In our tests on ten faces, ionisation energies were on average 0.4 eV off in HSE06 and 0.8 in r²SCAN, and up to 1.1 and 1.7 too low (MgO), and seven faces' affinities 0.3 and 0.4 eV off on average, and up to 0.9 and 1.2; the surface energy is untested."}, "notes": ["Layers, chains or molecules can stay where the learned potential left them, with forces under the limit, so the outer atoms' moves are unsure.", "The cut breaks no bond between nearest neighbours.", "The slab's two sides end in the same planes, but their atoms may lie differently, so its energy and stress are their means, and any pair of numbers has one for each.", "The slab is bare and stoichiometric. A learned potential (PET-OMat) chose its cut and starting positions, from which r²SCAN+rVV10 relaxed it, with its middle held. A reconstruction may have been missed.", "The remaining notes are on the crystal's structure and ground state.", "The gap in r²SCAN+rVV10 is typically 20 to 30% too narrow, by our tests."], "values": {"mean_surface_energy_J_per_m2": 0.13, "cleavage_energy_meV_per_A2": 16.4, "ionisation_energy_eV": [6.0, 5.95], "electron_affinity_eV": [4.8, 4.75], "ionisation_energy_hse06_eV": [6.28, 6.23], "electron_affinity_hse06_eV": [4.63, 4.58], "mean_tensile_surface_stress_averaged_over_directions_N_per_m": 0.1, "outer_atoms_move_out_from_slab_middle_A": [{"S": 0.0}, {"S": 0.0}]}, "structure": {"cell": {"a": 3.869, "c": 24.354}, "sites": [["In", "3a", 0, 0, 0], ["In", "3a", 0, 0, 0.1146], ["S", "3a", 0, 0, 0.2853], ["S", "3a", 0, 0, 0.4959]], "relaxed_in": "r²SCAN+rVV10", "starting_structure": "a calculated one from the Open Quantum Materials Database", "slab": {"atoms": 12, "thickness_A": 24.4, "surface_cell": {"a": 3.87, "b": 3.87, "gamma": 120.0}}}, "ground_state": {"method": "r²SCAN+rVV10", "program": "dft", "energy_above_hull_meV_per_atom": 14, "magnetic_order": "none"}, "notes_on_the_results": {"notes": ["The remaining notes are on the crystal's structure and ground state.", "The crystal lies 14 meV per atom above another structure of this formula, a measured one (COD 1540925) in space group Pnnm."]}, "run_times": {"this_property": ["The learned potential PET-OMat, first guess at the structure, which DFT may not use (4 atoms): 7 s on 4 vCPUs (AMD EPYC).", "The learned potential PET-OMat, screening and relaxations of candidate slabs (at most 128 atoms, 12 faces): 95 s on 16 vCPUs (Intel Xeon).", "r²SCAN+rVV10 single point, 5 runs: from 8 s (4 atoms, 108 k-points) to 17 s (12 atoms, 36 k-points, cell with vacuum) on 4 vCPUs (Intel Xeon), summing to 62 s.", "r²SCAN+rVV10 relaxation in a fixed cell, 2 runs (25 k-points, cell with vacuum): 15 s (8 atoms, 4 steps) and 18 s (12 atoms, 2 steps) on 4 vCPUs (Intel Xeon).", "r²SCAN+rVV10 single point with band energies, 3 runs: from 6 s (4 atoms, 81 k-points, bands at 1 k-point) to 30 s (12 atoms, 36 k-points, bands at 16 k-points, cell with vacuum) on 4 vCPUs (Intel Xeon), summing to 44 s.", "HSE06 single point with band energies (4 atoms, 196 k-points, bands at 1 k-point): 14 s on 16 vCPUs (AMD EPYC).", "HSE06 single point (8 atoms, 16 k-points, cell with vacuum): 11 s on 16 vCPUs (Intel Xeon).", "Together these used 42 vCPU-minutes."]}}